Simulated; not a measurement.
{"what": "Modifying a surface, as before an etch: O replaced by 2 Br, on bare α-Al₂O₃(0001)", "coverage": "7 exchanges in the cell, which is 5.1 per nm², or 1 for each (1×1) cell of the unreconstructed face", "series": "The coverage changes, through 1, 4 and 7 in the cell.", "method": "Plane-wave PAW DFT in our DFT code, with a smooth cutoff centred on 570 eV, a Γ-centred 2×2 mesh, a dipole correction, and Gaussian smearing of 0.02 eV, extrapolated to zero. Slabs and gases were relaxed in r²SCAN+rVV10. RPBE, rev-vdW-DF2 and HSE06 are single points on the r²SCAN+rVV10 structures and lattice, and of those only rev-vdW-DF2 has dispersion. The cell keeps the untreated lattice, so a modified layer can be strained. Energies have no zero-point, thermal or spin–orbit terms, and none is a barrier. Each slab's energy had a search for lower electronic states, spin-polarised ones included (a lighter one in HSE06). Each gas is the lowest of a few shapes, in each functional's own lowest spin, which needn't be the measured ground state.", "starting_surface": "Al₅₆O₈₄, over 137.0 Å². The slab was cut from the bulk crystal, with 4 Al–O₃–Al layers, of which the lowest is held. Its back is bare and relaxed.", "search": "Basin hopping with short anneals, on the learned potentials PET-MAD-XS and PET-MAD-S (1.6), which have no spin, tried 57,783 structures, with the added atoms on the surface, in its bonds and beneath it. From the lowest, 400 more were tried on another learned potential. In at least one round the lowest there didn't count, as part of its layer had come off or stood too high. The lowest structures at a neighbouring coverage (after a further search) and with other added elements were also tried here, first on a learned potential. The structure shown was missed by this coverage's own search, and found by a further search from a neighbouring coverage's lowest. The surface's own atoms could move, but none was added or lost beyond the exchange, which fixes only the net composition. A structure didn't count if a molecule had come off, if two like added atoms had bonded, if one lay among the held atoms, or if it stood over 6 Å above the starting top. DFT calculated 25 of them and relaxed 21, with PET-MAD-S choosing the optimiser's steps. The lowest in this cell needn't be the real surface's form, nor one that it can reach.", "known_errors": "This surface's values haven't been checked against measurements. On elemental metals, r²SCAN+rVV10 overbound 14 measured adatoms by a mean 12% of their bonds (0.41 eV), and RPBE erred by 5%. Against nine measured enthalpies of reactions among main-group gases, the bare electronic energies were off by a mean 2% (0.16 eV) in r²SCAN+rVV10, 8% in RPBE, 5% in rev-vdW-DF2 and 2% in HSE06. Against four of tungsten's fluorides, which also lack spin–orbit coupling, r²SCAN+rVV10 overbound by a mean 7% (0.9 eV). Removal energies haven't been checked against measurements, and aren't etch rates. They can jump by several eV between coverages, with how well the hole heals. Of about 1,600 whose remaining atoms another calculation also reached, a fifth were over 10% lower with the rest in its lowest known form. RPBE's removal energies can be far below the others'. In one test each on Si, TiN and HfO₂, relaxing the slabs in RPBE at its own volume raised them by 1, 5 and 19% (up to 0.65 eV), which closed under a fifth of that difference. A second search, twice as hard and from another seed, ended over 0.05 eV a cell above or below the first in 3 of 78 plain overlayers, and in 33 of 76 rebuilt layers. Those 33 differed by a median 3% of the mean reaction energy (0.04 eV), and four by over 10%. On the same structures and one k-point, VASP differed from our DFT code by a mean 0.7% in both 173 reaction energies (0.01 eV) and 100 removal energies (0.03 eV). Lower structures can still have been missed. A rebuilt layer's shift of levels depends on the structure that its search ended in, which all the methods share. In 76 such layers a second search moved it by a mean 22% (0.24 eV) in r²SCAN+rVV10, and by up to 2 eV, with a change of sign. It moved 78 plain overlayers' shifts by a mean 4%, and seven of those by 0.05 to 0.5 eV.", "lowest_structure_in_r²SCAN+rVV10": "Back bonds broken in the cell, besides those of the atoms that were exchanged: 4. Added atoms that lie beneath a neighbour: 1. Atoms other than H, N, O, S and halogens that lie over 1.2 Å from the starting places that they best match: 5 Al (up to 7.1 Å; 1 lifted by over 1.5 Å, and at most 6.1). New bonds among the surface's own atoms: 6 Al–O.", "reaction_energies_eV (negative is downhill)": [{"reaction": "O(surface) + 2 HBr(g) → 2 Br(surface) + H₂O(g)", "mean_from_the_starting_surface": {"r²SCAN+rVV10": -0.79, "RPBE": -0.59, "rev-vdW-DF2": -0.75, "HSE06": -0.64}, "methods_on_its_sign": "they agree", "mean_from_4_to_7_in_the_cell": {"r²SCAN+rVV10": 0.38, "RPBE": 0.75, "rev-vdW-DF2": 0.39, "HSE06": 0.58}}, {"reaction": "O(surface) + Br₂(g) → 2 Br(surface) + 1/2 O₂(g)", "mean_from_the_starting_surface": {"r²SCAN+rVV10": 0.65, "RPBE": 0.82, "rev-vdW-DF2": 0.79, "HSE06": 0.89}, "methods_on_its_sign": "they agree"}], "taking_off_an_atom": {"about": "The energy to take one atom of the surface into the gas, alone or with ligands from within 5 Å. PET-MAD-S ranked up to 12 unlike atoms that have enough within that reach, mostly with only their own and the nearest others, and DFT relaxed what the easiest of those left behind. That had no further search, so each value is an upper bound on its reaction's energy in this cell. A lone atom was taken from a modified site. Bonds and moves are net changes, since a like atom can drop into the hole. Only these products were tried.", "from_this_surface": [{"leaves_as": "AlBr₃(g)", "its_unpaired_electrons_in_r²SCAN+rVV10": 0, "energy_eV": {"r²SCAN+rVV10": 0.78, "RPBE": -0.02, "rev-vdW-DF2": 0.67, "HSE06": 0.31}, "methods_on_the_sign": "too near zero to tell", "bonds_cut": {"Al–Br": 1}, "its_ligands": "It had 3 of its 3 ligands already.", "atoms_tried": 4, "largest_move_of_the_rest_Å": 0.37}]}, "the_modified_layer": {"about": "All in r²SCAN+rVV10, as means over each group. For the surface's own atoms, two numbers are the values before and after the modification. Bonds are judged by distance. A back bond joins two of the starting surface's atoms, other than H and terminal groups, and counts as broken once it's 25% longer or another atom has gone into it. ICOHP (more negative for a stronger covalent bond, and not a bond energy) and the bond order ICOBI come from our DFT code's own, still provisional projection, and compare only between bonds of the same elements. Bader's charges are left out where their basins are in doubt. Löwdin's depend on the projection, and show only trends.", "added_atoms": [{"atoms": "8 Br, bonded to 1 Al", "height_over_those_Å": 0.96, "Bader_charge_e": -0.79, "Löwdin_charge_e": -0.22, "Br–Al": {"length_Å": 2.27, "range_Å": [2.23, 2.32], "ICOHP_eV": -6.67, "ICOBI": 0.9}}, {"atoms": "5 Br, bonded to 2 Al", "height_over_those_Å": 1.57, "Bader_charge_e": -0.8, "Löwdin_charge_e": -0.04, "Br–Al": {"length_Å": 2.45, "range_Å": [2.29, 2.6], "ICOHP_eV": -4.65, "ICOBI": 0.6}}, {"atoms": "1 Br, bonded to 2 Al, with at least one of those over 0.6 Å above it", "height_over_those_Å": -0.36, "Bader_charge_e": -0.81, "Löwdin_charge_e": -0.12, "Br–Al": {"length_Å": 2.483, "range_Å": [2.4, 2.57], "ICOHP_eV": -4.43, "ICOBI": 0.56}}], "lowest_and_highest_added_atom_over_the_starting_top_Å": [0.3, 5.91], "mean_distance_to_the_nearest_like_added_atom_Å": {"Br": 3.51}, "the_surface's_atoms": [{"atoms": "5 Al, bonded to 1 Br of the added atoms", "rise_Å": 0.11, "Bader_charge_e": [2.58, 2.55], "change_of_Löwdin_charge_e": -0.15, "back_bonds_an_atom": {"before": 4.8, "kept": 3.8, "lost_in_the_exchange": 1.0}, "kept_back_bonds": {"to": "O", "length_Å": [1.833, 1.853], "ICOHP_eV": [-5.41, -5.09], "ICOBI": [0.485, 0.469]}}, {"atoms": "4 Al, bonded to 2 Br of the added atoms", "rise_Å": 1.05, "Bader_charge_e": [2.55, 2.5], "change_of_Löwdin_charge_e": -0.45, "back_bonds_an_atom": {"before": 3.0, "kept": 1.5, "lost_in_the_exchange": 1.5, "new": {"O": 0.8}}, "kept_back_bonds": {"to": "O", "length_Å": [1.687, 1.784], "ICOHP_eV": [-6.94, -5.53], "ICOBI": [0.701, 0.539]}}, {"atoms": "1 Al, bonded to 3 Br of the added atoms", "rise_Å": 0.89, "Bader_charge_e": [2.55, 2.5], "change_of_Löwdin_charge_e": -0.48, "back_bonds_an_atom": {"before": 3.0, "kept": 2.0, "lost_in_the_exchange": 1.0}, "kept_back_bonds": {"to": "O", "length_Å": [1.687, 1.79], "ICOHP_eV": [-6.93, -5.45], "ICOBI": [0.701, 0.496]}}, {"atoms": "1 lifted Al, bonded to 4 Br of the added atoms", "rise_Å": 6.1, "Bader_charge_e": [2.6, 2.37], "change_of_Löwdin_charge_e": -0.56, "back_bonds_an_atom": {"before": 6.0, "kept": 0.0, "broken": 3.0, "lost_in_the_exchange": 3.0}}], "broken_back_bonds_in_the_cell": 4}, "levels_eV": {"about": "The edges are the highest filled and lowest empty levels on the mesh, from the vacuum over the top face. The whole slab's are often states of its untreated back, so the upper half's take only levels with a third or more of their weight above about the starting slab's middle, and can jump by 1 eV or more as a level crosses that share. They are a thin slab's, which may be surface states, and aren't the bulk's ionisation energy or electron affinity.", "edges": {"r²SCAN+rVV10": {"before": {"whole_slab": [-6.65, -1.29], "upper_half": [-6.65, -1.29]}, "after": {"whole_slab": [-7.53, -4.98], "upper_half": [-7.53, -3.83]}}, "HSE06": {"before": {"whole_slab": [-7.37, -1.19], "upper_half": [-7.37, -1.19]}, "after": {"whole_slab": [-8.07, -4.96], "upper_half": [-8.07, -3.61]}}}, "rise_of_the_vacuum_level_over_the_held_atoms'_potential": {"r²SCAN+rVV10": 3.77, "RPBE": 3.66, "rev-vdW-DF2": 3.51, "HSE06": 3.84}}, "other_structures": {"others_that_r²SCAN+rVV10_relaxed_to_within_0.01_to_0.2_eV_a_cell": 4, "some_with_other_sites_or_bonds (which needn't be the next lowest)": [{"r²SCAN+rVV10_energy_above_this_one_eV_a_cell": 0.19, "added_atoms": "6 Br bonded to 1 Al; 5 Br bonded to 2 Al; 2 Br bonded to 2 Al, with at least one of those over 0.6 Å above it; 1 Br bonded to 3 Al, with at least one of those over 0.6 Å above it. Broken bonds of the surface's own: 4. New ones: 6."}, {"r²SCAN+rVV10_energy_above_this_one_eV_a_cell": 0.31, "added_atoms": "10 Br bonded to 1 Al; 2 Br bonded to 2 Al; 2 Br bonded to 2 Al, with at least one of those over 0.6 Å above it. Broken bonds of the surface's own: 4. New ones: 7."}, {"r²SCAN+rVV10_energy_above_this_one_eV_a_cell": 0.68, "added_atoms": "7 Br bonded to 2 Al; 5 Br bonded to 1 Al; 1 Br bonded to 2 Al, with at least one of those over 0.6 Å above it; 1 Br bonded to 3 Al. Broken bonds of the surface's own: 4. New ones: 8."}]}, "structure": {"about": "Relaxed in r²SCAN+rVV10, in Cartesian Å, and without its 63 deepest atoms.", "cell": [[12.576, 0.0, 0.0], [-6.288, 10.891, 0.0], [0.0, 0.0, 26.0]], "added": ["Br 5.27 6.41 14.67", "Br 1.68 4.95 14.62", "Br 4.65 2.84 13.44", "Br 9.97 3.08 12.01", "Br 3.60 5.98 11.54", "Br 7.17 0.06 11.47", "Br 0.10 6.61 11.43", "Br 1.35 3.16 11.38", "Br -2.47 10.40 11.34", "Br 7.44 8.12 11.22", "Br 4.48 10.46 10.94", "Br 5.24 2.82 9.69", "Br 8.01 4.93 9.36", "Br 4.87 7.64 9.06"], "others": ["Al 3.81 4.91 13.86", "Al 1.96 5.24 9.94", "Al 9.49 3.21 9.84", "Al 2.55 10.78 9.78", "Al -3.93 9.27 9.70", "Al 5.44 0.41 9.65", "Al -0.13 7.32 9.26", "Al 0.88 2.59 9.19", "O 9.10 1.57 9.01", "O 1.55 6.72 8.75", "O 0.64 4.33 8.68", "O -0.30 8.94 8.64", "O -4.75 10.43 8.64", "O -1.91 3.52 8.61", "O -0.39 1.52 8.61", "O 3.06 4.71 8.61", "O 2.31 9.47 8.60", "O -2.98 8.28 8.60", "O -1.37 6.30 8.56", "O 6.86 0.47 8.53", "O -2.13 10.88 8.51", "O 2.39 2.05 8.50", "Al 3.62 3.20 7.86", "Al 2.68 7.89 7.85", "Al -0.94 4.75 7.82", "Al 0.13 0.08 7.74", "Al -1.82 9.33 7.71", "Al 7.93 1.60 7.65", "Al 2.75 0.56 7.51", "Al 0.86 9.86 7.46", "Al 10.85 2.14 7.46", "Al -2.74 6.85 7.43", "Al 1.80 5.19 7.33", "Al 5.42 8.18 6.90", "O 11.15 0.44 6.62", "O 9.17 2.51 6.53", "O 2.96 6.41 6.52", "O 3.91 1.74 6.51", "O 6.56 9.46 6.51", "O 1.31 8.28 6.50", "O -2.28 5.19 6.50", "O 8.35 0.16 6.46", "O 0.23 5.66 6.46", "O 8.36 7.27 6.45", "O -0.61 3.25 6.45", "O 4.66 4.10 6.44", "O 3.79 8.76 6.44", "O -1.53 7.92 6.43", "O 1.11 0.95 6.42", "O -3.16 9.89 6.41", "O -0.65 10.27 6.41", "O 2.17 3.63 6.40", "O 6.67 2.06 6.38", "O 7.53 4.71 6.32", "O 5.75 6.64 6.28", "Al 6.26 3.69 5.73", "Al 9.08 4.17 5.67", "Al 5.34 0.97 5.66", "Al 3.58 10.41 5.65", "Al -0.01 7.28 5.63", "Al -4.42 8.84 5.63", "Al 0.88 2.60 5.61", "Al 4.39 5.74 5.61", "Al 7.30 6.26 5.37", "Al 3.51 3.12 5.21", "Al -0.88 4.69 5.19", "Al 2.65 7.81 5.18", "Al 0.03 0.01 5.15", "Al -1.78 9.34 5.15", "Al 8.10 1.50 5.13"]}, "run_times": ["r²SCAN+rVV10 relaxation of the starting surface in our DFT code, with other functionals' single points (140 atoms): 652 s on 16 vCPUs (AMD EPYC).", "r²SCAN+rVV10 relaxations of a gas in our DFT code, with other functionals' single points, 5 runs (2 to 4 atoms): 55 to 800 s each on 8 vCPUs (AMD EPYC).", "relaxations with the treatment undone, on the learned potential PET-MAD-S (1.6): 170 s on 16 vCPUs (AMD EPYC 9755).", "HSE06 single points in our DFT code, from r²SCAN+rVV10's states (140 atoms): 32 s on one H200.", "basin hopping on the learned potentials PET-MAD-XS and PET-MAD-S (1.6), 3 runs (147 atoms): 6,684 to 10,366 s each on 16 vCPUs (AMD EPYC).", "random changes to structures, with no calculation, 2 runs: 11 to 14 s each on 4 vCPUs (Intel Xeon).", "relaxations with a learned potential, and not DFT, 6 runs (147 atoms): 2 to 28 s each on one shared H100.", "r²SCAN+rVV10 relaxations of a coverage's candidates in our DFT code, with other functionals' single points, 3 runs (147 atoms): 1,297 to 5,112 s each on 16 vCPUs (AMD EPYC 9755, Intel Xeon).", "r²SCAN+rVV10 relaxations of the surfaces that products leave behind, in our DFT code, with other functionals' single points (143 atoms): 789 s on 16 vCPUs (AMD EPYC 9755).", "HSE06 single points in our DFT code, from r²SCAN+rVV10's states (147 atoms): 57 s on one H100."]}